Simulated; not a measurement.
{"reaction": "[Si(OH)₄] + C₆H₅NO₂ ⇌ [Si(C₆H₄NO₂)(OH)₃] + H₂O", "what": "Exchange of hydroxide, oxide or water for C₆H₅NO₂, to give Si(IV) with 1 × picolinate, at a net charge of 0", "ligand": {"name": "picolinate", "as_a_neutral_molecule": "C₆H₅NO₂", "SMILES_without_its_movable_protons,_and_with_its_donors_numbered": "[n:1]1ccccc1C([O-:2])=[O:3]"}, "about": "An equilibrium in water at 25 °C and infinite dilution, of the sort that decides what wet etches, cleans and polishes dissolve and keep in solution. A complex here has one central atom, and is given in its lowest form found, with whatever number of bound waters that has. Ions and ligands are crossed to fill series, so many of these species would really precipitate, polymerise or react further, or form too slowly to be seen, and none of that is considered.", "series": ["Exchange of hydroxide, oxide or water for C₆H₅NO₂, to give M(IV) with 1 × picolinate, at a net charge of 0", "Exchange of hydroxide, oxide or water for L, with a charge of 0, to give Si(IV) with 1 × L, at a net charge of 0", "Exchange of hydroxide, oxide or water for C₆H₅NO₂, to give Si(IV) with n × picolinate, at a net charge of 0", "Exchange of hydroxide, oxide or water for C₆H₅NO₂, to give Si(IV) with 1 × picolinate, at a net charge of q"], "method": {"solvent": "There are two models of the water, both inside a continuum. The fuller one gives each solute 12 explicit outer waters, beyond any that are bound to its centre. The other has no outer waters. The continuum has no hydrogen bonds, and hydrates small or highly charged ions too weakly, so without outer waters a reaction that neutralises charge is often too favourable by many powers of ten.", "structures": "The learned potential OrbMol-v2, with a cheap continuum and corrections from DFT, searched the number of bound waters, the donors, the protons' places, the shape and the conformation. The lowest forms were then relaxed in B3LYP-D4 by PySCF, in C-PCM water with SMD's radii, with def2-SVP on H to F, def2-TZVP on heavier atoms (less the main groups' f functions), and diffuse functions on N, chalcogens and halogens. They were ranked by their free energy in ωB97M-V, the main method, less 8 kJ/mol for each bound water, which is our estimate of its gain from outer waters. The lowest was given outer waters, as were any close second and any likely form with one or two more bound waters, which may last only among outer ones. The lowest of those was then taken, by that method and the potential's vibrations, or by DFT's own where those were in doubt. It's used in every method. The model with no outer waters uses the form from which that cluster was begun, which needn't be its own lowest. Except under its clusters, a species is described below as it is with no outer waters.", "outer_waters": "The learned potential searched about 250 arrangements of the outer waters on that form, and B3LYP-D4 relaxed the whole of the likeliest cluster in which the solute keeps its protons and ligands. Its vibrations are from one-sided differences of DFT's forces, less the potential's estimate of their anharmonic error. A solute X has the chemical potential of X(H₂O)₁₂, less that of (H₂O)₁₂ at a twelfth of the liquid's concentration. One minimum so stands for the liquid's many arrangements. Bound waters may come off as it relaxes, which leaves more than 12 outer ones, and those further ones are subtracted at water's own chemical potential. The solute's conformation isn't searched again among the waters, so it may keep an inner hydrogen bond that they would really open. A free ligand, or an ion with only water's ligands, usually has the mean of two or three independent searches. Any CCSD(T) value with outer waters is ωB97M-V's, plus what CCSD(T) changes in the reaction without them, in which each proton is for this counted as H₃O⁺ less H₂O. There is none if a species has another form among the waters.", "free_energies": "All methods share the terms for nuclear motion: a rigid rotor with B3LYP-D4's unscaled harmonic vibrations, from differences of its forces, with Grimme's free-rotor entropy for modes under about 100 cm⁻¹. Small imaginary wavenumbers, which waters' nearly free turns often give, count as real. The terms include the spin's multiplicity and the symmetry number, which for a complex and its clusters is that of its donors on the nearest ideal polyhedron, halved if it's chiral and its ligand isn't. A linear complex has the whole molecule's, if that is larger. Other forms, conformers and orbital degeneracy aren't counted. Solutes are at 1 mol/L, and water is the pure liquid.", "energies": "Final energies are single points by PySCF, in the def2-TZVPD basis with density fitting, in SMD's continuum of water at 25 °C, with SMD18's radii for Br and I and at least 2 Å for each metal. Elements past Kr have def2's scalar-relativistic core potentials, and there is no other relativity, no spin–orbit coupling and no counterpoise correction. The second continuum is C-PCM, with 1.2 times the van der Waals radii (1.32 Å for H, and at least 2.4 Å for metals) and no surface tensions. The values in a vacuum are on the same structures. There most ions with two or more negative charges don't bind their last electrons, which only the basis holds in. CCSD(T) is a composite estimate of its basis limit in a vacuum, with ωB97M-V's solvation energy added: Hartree–Fock in quadruple zeta, MP2's correlation extrapolated from triple and quadruple zeta (both by PySCF), and Psi4's DLPNO-CCSD(T) less its local MP2 in triple zeta, with its normal cut-offs, but for a tight one on pairs and looser ones on triples. The bases are jun-cc-pV(n+d)Z for H, B to F and Al to Cl, cc-pwCVnZ for the d block, and aug-cc-pwCVnZ less its highest diffuse shell for the heavier p block, with core potentials from Cu on. The d block's outer cores and the heavier p block's d shells are correlated, and other cores are frozen. On 14 small reactions of ours, the local approximation was 0.014 eV (0.6% of their mean size) from canonical CCSD(T) on average, and at most 0.04 eV (3%), and bound every complex a little too weakly.", "water": "With outer waters, a water molecule's chemical potential is the step from (H₂O)₁₂ to (H₂O)₁₃, by the means of about 16 searches of each. Without them, it's that of one molecule in the continuum, at 55.34 mol/L.", "properties": "Charges, spins and Wiberg's bond orders are of ωB97M-V's orbitals in SMD, in intrinsic atomic orbitals that are built on the free atoms' Hartree–Fock orbitals. The frontier levels are that calculation's too, where the lowest empty one is often a diffuse state, and the dipole is about the centre of mass.", "tests": "Of 464 species that were searched again with twice the starts, 13 came out over 14 kJ/mol lower with outer waters, which is 2.5 powers of ten in a constant, and 13 as much higher. The largest fall was 25 kJ/mol. Of 925 searches of outer waters on ions that had several, 1 ended over 25 kJ/mol above their middle one, or the lower of two. Such a stray is left out, but wouldn't be noticed in a complex with a ligand, which nearly always has only one. In 189 reactions with no outer waters, ωB97M-V/def2-QZVPPD was 2.9 kJ/mol from the main method on average (4.2% of their free energies' mean size). In 189 reactions with no outer waters, ωB97M-V by Psi4 was 0.9 kJ/mol from the main method on average (1.3% of their free energies' mean size).", "runs": "The runs below include those on rival forms, whose warnings needn't apply to the forms that are used."}, "results": [{"model": "with 12 outer waters", "equation": "[Si(OH)₄] + C₆H₅NO₂ ⇌ [Si(C₆H₄NO₂)(OH)₃] + H₂O", "known_error": "We found too few measured constants of this sort to check it. As a rough guide, this is the check of our binding constants. Against 553 binding constants that were measured, or follow from measured constants, ωB97M-V's values with 12 outer waters were 2.5 powers of ten off on average (50% of their mean size), with a mean error of +1.8.", "scatter": "Independent searches of one solute's outer waters scatter by about 6 kJ/mol, which here is a standard deviation of about 1.3 in the value.", "log₁₀ K of exchange": {"ωB97M-V": -5.4, "PBE0-D3(BJ)": -6.6, "r²SCAN-D4": -7.1, "CCSD(T)": -4.9}, "agreement": "The 4 methods agree in sign, and span 2.2, or 41% of ωB97M-V's value. They share the structures and the model of the water, whose errors aren't in that spread."}, {"model": "with no outer waters", "equation": "[Si(OH)₄] + C₆H₅NO₂ ⇌ [Si(C₆H₄NO₂)(OH)₃] + H₂O", "known_error": "We found too few measured constants of this sort to check it. As a rough guide, this is the check of our binding constants. Against 553 binding constants that were measured, or follow from measured constants, ωB97M-V's values with no outer waters were 9.3 powers of ten off on average (185% of their mean size), with a mean error of +9.3.", "log₁₀ K of exchange": {"ωB97M-V": -3.9, "PBE0-D3(BJ)": -4.2, "r²SCAN-D4": -4.7, "LC-ωPBE-D3(BJ)": -3.6, "CCSD(T)": -3.4}, "agreement": "The 5 methods agree in sign, and span 1.3, or 33% of ωB97M-V's value. They share the structures and the model of the water, whose errors aren't in that spread.", "in_another_continuum": {"ωB97M-V in C-PCM": -2.1}}], "free_energy's_parts_kJ_per_mol": {"ωB97M-V energy in a vacuum": -87.2, "ωB97M-V SMD solvation": 90.4, "B3LYP-D4 nuclear motion, with spin and symmetry": 18.8, "total with no outer waters": 22.0, "ωB97M-V change to the model with outer waters": 9.0, "total with 12 outer waters": 31.0}, "species": [{"species": "[Si(OH)₄]", "spin": "singlet", "coordination_number": 4, "shape": "tetrahedral", "bonds_to_the_centre": [{"donor": "OH", "B3LYP-D4_lengths_Å": [1.635, 1.635, 1.635, 1.635], "ωB97M-V_bond_orders": [0.75, 0.75, 0.75, 0.75]}], "ωB97M-V_charges_e": {"Si": 1.97, "OH, on average": -0.49}, "most_positive_proton": {"on": "O", "ωB97M-V_charge_e": 0.426, "B3LYP-D4_bond_length_Å": 0.969}, "ωB97M-V_levels_eV": {"highest filled": -11.396, "lowest empty": 0.559}, "ωB97M-V_dipole_D": 0.03, "ωB97M-V_SMD_solvation_energy_kJ_per_mol": -68.9, "CCSD_T1_diagnostic": 0.011, "B3LYP-D4_zero_point_energy_kJ_per_mol": 148.4, "B3LYP-D4_symmetric_stretch_of_the_bonds_to_the_centre_cm⁻¹": 768, "symmetry_number": 12, "searched": {"relaxations by the learned potential": 264, "constitutions ranked by DFT": 4, "forms that DFT began to relax": 3}, "its_clusters_with_outer_waters": [{"hydrogen_bonds_given_to_the_outer_waters": 4, "hydrogen_bonds_taken_from_them": 5, "ωB97M-V_charge_on_them_e": 0.13, "B3LYP-D4_bonds_to_the_centre_Å": {"OH": [1.63, 1.635, 1.639, 1.642]}, "ωB97M-V_chemical_potential_less_that_with_no_outer_waters_kJ_per_mol": 4.4}, {"hydrogen_bonds_given_to_the_outer_waters": 4, "hydrogen_bonds_taken_from_them": 4, "ωB97M-V_charge_on_them_e": 0.17, "B3LYP-D4_bonds_to_the_centre_Å": {"OH": [1.634, 1.635, 1.635, 1.64]}, "ωB97M-V_chemical_potential_less_that_with_no_outer_waters_kJ_per_mol": -0.4}, {"hydrogen_bonds_given_to_the_outer_waters": 4, "hydrogen_bonds_taken_from_them": 4, "ωB97M-V_charge_on_them_e": 0.17, "B3LYP-D4_bonds_to_the_centre_Å": {"OH": [1.622, 1.634, 1.637, 1.65]}, "ωB97M-V_chemical_potential_less_that_with_no_outer_waters_kJ_per_mol": -0.3}]}, {"species": "C₆H₅NO₂", "spin": "singlet", "the_ligands'_movable_protons_are_on": {"ring N": 1}, "most_positive_proton": {"on": "N", "ωB97M-V_charge_e": 0.381, "B3LYP-D4_bond_length_Å": 1.028}, "ωB97M-V_most_negative_donor's_charge_e": -0.73, "ωB97M-V_levels_eV": {"highest filled": -10.221, "lowest empty": -0.222}, "ωB97M-V_dipole_D": 16.2, "ωB97M-V_SMD_solvation_energy_kJ_per_mol": -129.1, "CCSD_T1_diagnostic": 0.0158, "B3LYP-D4_zero_point_energy_kJ_per_mol": 273.9, "symmetry_number": 1, "searched": {"relaxations by the learned potential": 352, "constitutions ranked by DFT": 4, "forms that DFT began to relax": 4}, "its_clusters_with_outer_waters": [{"hydrogen_bonds_given_to_the_outer_waters": 1, "hydrogen_bonds_taken_from_them": 3, "ωB97M-V_charge_on_them_e": -0.12, "ωB97M-V_chemical_potential_less_that_with_no_outer_waters_kJ_per_mol": 2.3}, {"hydrogen_bonds_given_to_the_outer_waters": 1, "hydrogen_bonds_taken_from_them": 4, "ωB97M-V_charge_on_them_e": -0.17, "ωB97M-V_chemical_potential_less_that_with_no_outer_waters_kJ_per_mol": 5.0}, {"hydrogen_bonds_given_to_the_outer_waters": 1, "hydrogen_bonds_taken_from_them": 3, "ωB97M-V_charge_on_them_e": -0.11, "ωB97M-V_chemical_potential_less_that_with_no_outer_waters_kJ_per_mol": -0.5}]}, {"species": "[Si(C₆H₄NO₂)(OH)₃]", "spin": "singlet", "coordination_number": 5, "shape": "trigonal bipyramidal", "opposite_each_other": ["OH and ring N of C₆H₄NO₂"], "bonds_to_the_centre": [{"donor": "carboxyl O of C₆H₄NO₂", "B3LYP-D4_lengths_Å": [1.747], "ωB97M-V_bond_orders": [0.55]}, {"donor": "ring N of C₆H₄NO₂", "B3LYP-D4_lengths_Å": [2.013], "ωB97M-V_bond_orders": [0.37]}, {"donor": "OH", "B3LYP-D4_lengths_Å": [1.658, 1.663, 1.694], "ωB97M-V_bond_orders": [0.72, 0.72, 0.66]}], "ωB97M-V_charges_e": {"Si": 1.88, "C₆H₄NO₂": -0.33, "OH, on average": -0.52}, "most_positive_proton": {"on": "O", "ωB97M-V_charge_e": 0.415, "B3LYP-D4_bond_length_Å": 0.969}, "ωB97M-V_levels_eV": {"highest filled": -10.308, "lowest empty": -0.191}, "ωB97M-V_dipole_D": 8.25, "ωB97M-V_SMD_solvation_energy_kJ_per_mol": -76.8, "CCSD_T1_diagnostic": 0.0133, "B3LYP-D4_zero_point_energy_kJ_per_mol": 364.2, "symmetry_number": 1, "searched": {"relaxations by the learned potential": 220, "constitutions ranked by DFT": 18, "forms that DFT began to relax": 9}, "B3LYP-D4_harmonic_wavenumbers_cm⁻¹": "68 83 146 156 179 208 274 308 318 322 363 387 428 438 440 465 492 522 591 664 708 722 740 778 783 841 860 874 902 933 937 948 1010 1051 1054 1071 1114 1154 1180 1298 1304 1386 1480 1512 1636 1669 1765 3213 3225 3233 3235 3796 3798 3821", "B3LYP-D4_atoms_Å": "Si 0.000 0.000 0.000; N -1.682 0.578 0.944; C -1.770 1.396 1.998; C -3.010 1.697 2.563; C -4.166 1.134 2.017; C -4.059 0.280 0.915; C -2.788 0.033 0.414; C -2.456 -0.845 -0.747; O -1.154 -0.873 -0.978; O -3.271 -1.461 -1.406; H -0.839 1.809 2.388; H -3.060 2.366 3.423; H -5.145 1.358 2.446; H -4.930 -0.185 0.453; O 0.247 1.618 -0.265; O 0.398 -0.714 1.448; O 1.309 -0.512 -0.946; H 1.027 1.812 -0.807; H 1.255 -1.166 1.443; H 1.362 -1.459 -1.138", "its_clusters_with_outer_waters": [{"hydrogen_bonds_given_to_the_outer_waters": 3, "hydrogen_bonds_taken_from_them": 5, "ωB97M-V_charge_on_them_e": -0.06, "B3LYP-D4_bonds_to_the_centre_Å": {"carboxyl O of C₆H₄NO₂": [1.749], "ring N of C₆H₄NO₂": [2.031], "OH": [1.647, 1.659, 1.697]}, "ωB97M-V_chemical_potential_less_that_with_no_outer_waters_kJ_per_mol": 3.5}], "the_first_cluster's_B3LYP-D4_atoms_Å": "Si 0.000 0.000 0.000; N -1.260 0.894 1.317; C -0.924 1.533 2.441; C -1.901 2.122 3.245; C -3.242 2.039 2.863; C -3.580 1.364 1.686; C -2.546 0.808 0.947; C -2.686 0.047 -0.326; O -1.517 -0.339 -0.801; O -3.748 -0.203 -0.871; H 0.136 1.571 2.694; H -1.605 2.640 4.158; H -4.020 2.495 3.478; H -4.612 1.270 1.346; O 0.677 1.494 -0.142; O 0.371 -1.014 1.259; O 0.884 -0.744 -1.243; H 1.389 1.654 -0.820; H 1.081 -1.687 1.106; H 0.700 -1.712 -1.362; O -1.855 -2.424 2.078; H -1.021 -1.923 1.913; H -1.694 -2.926 2.890; O 0.577 -3.449 -1.291; H -0.309 -3.656 -0.908; H 1.195 -3.504 -0.534; O -1.925 -3.913 -0.208; H -2.124 -4.837 0.007; H -1.944 -3.428 0.658; O 4.112 -1.276 -3.606; H 4.045 -1.259 -2.619; H 4.910 -0.766 -3.811; O 2.512 2.240 -1.954; H 2.113 3.122 -2.152; H 2.292 1.638 -2.708; O -0.680 3.852 -0.385; H -0.663 4.323 0.462; H -0.234 2.989 -0.205; O 2.357 -2.853 0.830; H 2.833 -3.240 1.579; H 3.010 -2.303 0.333; O 1.187 4.631 -2.266; H 1.682 5.405 -1.959; H 0.503 4.468 -1.571; O 3.590 -1.127 -0.900; H 2.640 -0.901 -1.054; H 3.992 -0.279 -0.594; O -3.599 -2.788 -2.162; H -3.693 -1.868 -1.852; H -3.029 -3.205 -1.478; O 4.522 1.402 -0.299; H 3.830 1.812 -0.873; H 4.304 1.689 0.601; O 1.749 0.258 -3.681; H 1.333 -0.129 -2.876; H 2.576 -0.263 -3.788"}], "run_times": ["a search by a learned potential (OrbMol-v2, with a cheap continuum), with single points by B3LYP-D4 in C-PCM water in PySCF, 3 runs (3 to 15 atoms): 18 to 163 s each on 8 vCPUs (AMD EPYC, Intel Xeon).", "relaxation of the likeliest forms by B3LYP-D4 in C-PCM water, in PySCF, 4 runs (3 to 14 atoms): 17 to 112 s each on 4 vCPUs (AMD EPYC).", "a search by a learned potential (OrbMol-v2, with a cheap continuum), with single points and forces by B3LYP-D4 in C-PCM water in PySCF, 2 runs (14 to 15 atoms): 92 to 185 s each on 8 vCPUs (AMD EPYC).", "vibrations by B3LYP-D4 in C-PCM water, in PySCF, 3 runs (3 to 14 atoms): 5 to 304 s each on 4 vCPUs (AMD EPYC, Intel Xeon).", "def2-TZVPD single points in PySCF, in four functionals in SMD water, and in ωB97M-V also in C-PCM and a vacuum, 7 runs (3 to 20 atoms): 11 to 762 s each on 4 vCPUs (AMD EPYC).", "a search for forms with more bound waters by a learned potential (OrbMol-v2, with a cheap continuum), with single points by B3LYP-D4 in C-PCM water in PySCF, 2 runs (15 to 23 atoms): 43 to 66 s each on 8 vCPUs (AMD EPYC, Intel Xeon).", "a search of outer waters by a learned potential (OrbMol-v2, with a cheap continuum), 7 runs (45 to 56 atoms): 617 to 1,127 s each on 32 vCPUs (AMD EPYC, Intel Xeon).", "relaxation with outer waters by B3LYP-D4 in C-PCM water, in PySCF, 7 runs (45 to 56 atoms): 370 to 2,070 s each on 16 vCPUs (AMD EPYC, Intel Xeon).", "vibrations with outer waters by B3LYP-D4 in C-PCM water, in PySCF, 12 runs (45 to 56 atoms): 1,155 to 2,144 s each on 32 vCPUs (AMD EPYC, Intel Xeon).", "def2-TZVPD single points in PySCF, in three functionals in SMD water, 6 runs (45 to 50 atoms): 548 to 937 s each on 16 vCPUs (AMD EPYC, Intel Xeon).", "a search by a learned potential (OrbMol-v2, with a cheap continuum), with single points and forces by B3LYP-D4 in C-PCM water in PySCF (26 atoms): 519 s on 16 vCPUs (AMD EPYC).", "relaxation of the likeliest forms by B3LYP-D4 in C-PCM water, in PySCF (23 atoms): 417 s on 8 vCPUs (AMD EPYC).", "vibrations by B3LYP-D4 in C-PCM water, in PySCF (20 atoms): 479 s on 16 vCPUs (AMD EPYC).", "def2-TZVPD single points in PySCF, in three functionals in SMD water (56 atoms): 1,136 s on 32 vCPUs (AMD EPYC)."]}